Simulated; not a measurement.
{"formula": "Ti2IrGa3", "space_group": "P6_3/mmc", "property": "magnetic ground state among collinear orders", "method": {"name": "r²SCAN", "program": "dft", "known_error": "On metals with no moment on V to Ni or in an f shell in our tests, it told rightly whether a magnet has a net moment or is an antiferromagnet in 4 of 7, gave moments to 7 of 18 that have no magnetic order, and made weak magnets' moments several times too large. Its competing phases and elements may have used any of our builds. Put on one zero, their energies agreed within 0.13 meV per atom in nine of ten, but about one magnetic run in fifty ended in another state."}, "notes": ["The moments are spins alone, and a site's is that within a sphere whose radius is about 0.4 of its atom's shortest bond.", "The values with spin–orbit coupling rest on a further run, with no atom moved and the spins started along c. All the others leave it out."], "caution": "Some of these results are doubtful; see the notes after them.", "structure": {"cell": {"a": 4.313, "c": 11.505}, "sites": [["Ti", "4e", 0, 0, 0.1321], ["Ir", "2c", "1/3", "2/3", 0.25], ["Ga", "2d", "1/3", "2/3", 0.75], ["Ga", "4f", "1/3", "2/3", 0.0255]], "relaxed_in": "r²SCAN", "starting_structure": "a calculated one from the Alexandria database"}, "values": {"magnetic_order": "antiferromagnetic", "kind_of_order_is_decided_in_this_method": true, "net_moment_μB_per_formula_unit": 0.0, "site_moments_μB": {"Ti": [0.49, -0.49]}, "with_spin_orbit": {"sizes_of_spin_moments_μB": {"Ti": 0.48}}, "without_it_on_the_same_k_points": {"sizes_of_spin_moments_μB": {"Ti": 0.49}}, "list_of_orders": [{"order": "the ground state's order (spins opposed in all of the Ti–Ti pairs at 2.97 Å and 2/3 at 4.31 Å)", "energy_meV_per_magnetic_atom": -29}, {"order": "spins opposed in all of the Ti–Ti pairs at 2.97 Å and none at 4.31 Å", "energy_meV_per_magnetic_atom": -28}, {"order": "no moments", "energy_meV_per_magnetic_atom": 0}, {"order": "spins opposed in none of the Ti–Ti pairs at 2.97 Å and 2/3 at 4.31 Å", "energy_meV_per_magnetic_atom": 1.0}]}, "ground_state": {"method": "r²SCAN", "program": "dft", "energy_above_hull_meV_per_atom": 19}, "notes_on_the_results": {"notes": ["By their coarse meshes of k-points, the list's energies can be several meV off.", "Spins are parallel out to 2.71 Å, and opposed in all of the Ti–Ti pairs at 3.04 Å and in 2/3 at 4.31 Å. The spins form (102) layers 1.5 to 1.7 Å apart, two up and two down. Only some starts reach its moments, and DFT often gives such a metal moments that the real one lacks, so this one's may not be real.", "This is the lowest state found from 12 collinear starts. The list's distances and energies, per Ti, are from rougher runs with fewer k-points, on the structure relaxed from parallel spins. With the two compared states relaxed and with the full k-points, this state lies 32 meV per Ti below the state without moments. The list leaves out further states, from +11.7 up."]}}